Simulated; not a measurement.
{"material": "amorphous Si₆₇Al₃₃ oxide", "family": "silicate glasses and oxynitrides", "design": {"base": "Si", "second": "Al", "second_percent": 33, "third": null, "third_percent": 0, "fourth": null, "fourth_percent": 0, "nitrogen": 0}, "nominal_atomic_percent": {"Al": 11.64, "O": 64.73, "Si": 23.63}, "method": "One cell of this glass, which learned potentials quenched from the melt and DFT then relaxed. One cell's values scatter about the glass's. Springs kept the hot anions from pairing. So fast a quench leaves more disorder than a real glass has, and the composition may really crystallise or unmix. VASP then calculated the cells in r²SCAN+rVV10 at one k-point, without spin. A cell counts as relaxed if no force is over 0.15 eV/Å. A learned potential proposes how the ions follow a strain or a field, and directions in which it slides are pinned. That can leave one cell's modulus a fifth too high. The moduli are Voigt's averages, an upper bound. Neighbours are counted within 1.32 times the cation's usual distance to its three nearest anions, and their means are over the cations. The mean bond length averages each kind of bond's median. The formation energy is from the elements' crystals and molecules, whose runs had their own cutoff and k-meshes, with no correction. The electrons' responses are plain r²SCAN's. The spectrum is of independent electrons on a finer mesh, with the empty bands raised by HSE06's shift. Tauc's line is fitted where α is 30,000 to 200,000 per cm, and no gap is given where it ends well below the cells' lowest transitions. The index is at 633 nm, from ε∞ in a finite field, with that spectrum's dispersion.", "check_against_measurements": {"summary": "Against measurements on dense films and bulk glasses of oxides and oxynitrides, this method's mean error, and its root-mean-square error in a change, were: density 1% low and 5% (45 cases); Young's modulus 18% low and 21% (29 cases); index 1% high and 3% (34 cases); dielectric constant κ 3% low and 37% (76 cases); Tauc gap 13% low and 23% (31 cases, and 1 with no value). Over amorphous materials of all sorts, they were 1% high and 2% for 50 bond lengths, and 1% high and 13% for 53 coordination numbers. No formation energy or thermal conductivity was compared.", "properties": {"density": {"bar": "met", "least_change_taken_as_resolved": "12%"}, "Young's modulus": {"bar": "missed, with an error in a change of 21% (23% among films), against a bar of 11% and 64% for predicting no change", "least_change_taken_as_resolved": "26%"}, "refractive index": {"bar": "missed, with an error in a change of 4.1% among films, against a bar of 3.5% and 19% for predicting no change", "least_change_taken_as_resolved": "7%"}, "dielectric constant κ": {"bar": "missed, with an error in a change of 37% (45% among films), against a bar of 15% and 90% for predicting no change", "least_change_taken_as_resolved": "57%"}, "Tauc gap": {"bar": "missed, with an error in a change of 23%, against a bar of 9% and 39% for predicting no change", "least_change_taken_as_resolved": "26%"}, "mean bond length": {"bar": "missed, with an error in a change of 2.7% among films, against a bar of 2% and 22% for predicting no change", "least_change_taken_as_resolved": "4%"}, "mean coordination number": {"bar": "missed, with an error in a change of 13% (15% among films), against a bar of 10% and 69% for predicting no change", "least_change_taken_as_resolved": "17%"}}}, "atoms_in_the_cell": {"Al": 12, "O": 66, "Si": 24}, "density_g_per_cm3": 2.465, "youngs_modulus_gpa": 88.495, "mean_coordination": 4.056, "mean_bond_length_angstrom": 1.669, "formation_energy_ev_per_atom": -2.981, "static_dielectric_constant": 5.073, "refractive_index": 1.529, "tauc_gap_ev": 6.367, "bulk_modulus_gpa": 60.482, "shear_modulus_gpa": 35.225, "electronic_dielectric_constant": 2.309, "hse06_gap_between_levels_at_gamma_ev": 5.748, "failures": [], "structure_from_the_learned_potential": {"cubic_cell_side_angstrom": 11.155, "positions_angstrom": {"Al": [[1.249, 4.124, 7.0], [8.494, 3.841, 2.789], [9.695, 8.464, 6.333], [10.339, 6.552, 8.932], [2.923, 2.221, 8.804], [4.571, 8.274, 3.15], [8.354, 2.731, 0.244], [8.768, 8.478, 10.584], [6.874, 1.485, 3.109], [11.077, 2.349, 9.525], [0.846, 9.192, 7.518], [1.039, 10.952, 10.072]], "O": [[2.942, 0.687, 4.88], [9.943, 9.745, 10.722], [0.384, 5.866, 3.362], [7.878, 10.855, 9.682], [11.071, 3.312, 7.912], [0.713, 5.857, 9.402], [10.684, 7.856, 7.688], [7.787, 2.492, 1.991], [5.793, 5.406, 5.27], [7.776, 8.893, 0.785], [7.981, 8.018, 9.108], [9.246, 2.986, 9.514], [7.382, 1.93, 4.72], [10.126, 7.381, 4.825], [5.308, 7.563, 0.02], [1.022, 0.706, 6.666], [9.686, 1.166, 5.7], [7.31, 5.964, 0.143], [10.77, 9.882, 6.17], [2.578, 4.063, 8.373], [8.609, 3.232, 6.795], [3.438, 1.421, 7.401], [9.409, 3.5, 4.235], [5.496, 10.127, 10.863], [7.461, 11.114, 2.524], [2.749, 6.044, 2.163], [3.669, 8.849, 1.506], [1.654, 1.46, 9.648], [1.116, 8.024, 1.743], [1.244, 9.655, 9.055], [2.071, 9.938, 3.106], [5.591, 0.917, 9.349], [2.566, 1.159, 2.353], [1.96, 3.008, 5.895], [3.724, 6.744, 6.338], [2.335, 8.992, 6.714], [6.746, 2.913, 10.706], [9.313, 5.363, 8.207], [0.462, 0.452, 4.113], [1.639, 10.384, 0.474], [9.098, 4.331, 1.02], [4.867, 4.7, 7.41], [9.141, 1.17, 0.321], [0.54, 5.459, 6.112], [3.994, 8.74, 4.649], [6.133, 7.108, 7.349], [5.308, 6.754, 3.107], [10.587, 0.613, 9.494], [6.084, 9.598, 8.279], [8.626, 8.956, 3.269], [0.448, 3.494, 10.694], [4.367, 3.044, 9.531], [9.15, 6.625, 2.18], [4.448, 1.678, 0.487], [5.148, 1.624, 2.981], [2.69, 4.857, 11.0], [0.467, 5.672, 0.862], [5.003, 5.584, 9.688], [7.102, 4.818, 3.005], [9.605, 6.848, 10.718], [7.653, 6.881, 4.396], [3.371, 3.494, 2.113], [8.052, 8.741, 6.602], [1.694, 7.452, 4.8], [5.883, 9.154, 2.24], [5.007, 5.103, 1.021]], "Si": [[8.751, 2.479, 5.332], [6.421, 5.917, 3.892], [0.465, 6.43, 4.866], [7.068, 8.351, 7.819], [11.01, 0.299, 5.618], [5.173, 6.056, 6.586], [9.423, 3.774, 8.077], [1.174, 6.44, 2.062], [3.452, 4.854, 1.303], [6.285, 10.632, 9.496], [2.016, 0.316, 3.611], [8.838, 5.913, 0.714], [4.153, 4.529, 8.816], [3.94, 1.972, 2.03], [2.975, 8.023, 5.658], [5.724, 6.012, 11.076], [7.57, 9.607, 2.205], [5.169, 8.966, 0.721], [1.059, 4.945, 10.687], [2.409, 1.485, 6.186], [2.015, 9.364, 1.605], [5.429, 2.112, 10.436], [8.911, 7.404, 3.586], [9.322, 0.044, 10.388]]}}, "structure_relaxed_by_dft": {"cubic_cell_side_angstrom": 11.142, "positions_angstrom": {"Al": [[1.264, 4.133, 7.013], [8.449, 3.816, 2.77], [9.688, 8.456, 6.347], [10.384, 6.555, 8.941], [2.933, 2.246, 8.812], [4.615, 8.275, 3.099], [8.363, 2.701, 0.23], [8.691, 8.433, 10.566], [6.916, 1.437, 3.11], [11.064, 2.343, 9.521], [0.851, 9.241, 7.505], [1.072, 10.957, 10.064]], "O": [[2.962, 0.711, 4.873], [9.88, 9.685, 10.611], [0.367, 5.829, 3.393], [7.86, 10.876, 9.565], [11.077, 3.314, 7.924], [0.749, 5.849, 9.434], [10.694, 7.877, 7.709], [7.814, 2.432, 1.971], [5.472, 5.528, 5.115], [7.777, 8.863, 0.831], [7.843, 8.006, 9.12], [9.232, 2.971, 9.5], [7.382, 1.948, 4.714], [10.118, 7.371, 4.848], [5.331, 7.609, 11.138], [1.033, 0.709, 6.651], [9.702, 1.208, 5.678], [7.298, 5.964, 0.122], [10.732, 9.894, 6.178], [2.594, 4.084, 8.358], [8.619, 3.258, 6.785], [3.435, 1.432, 7.412], [9.392, 3.532, 4.212], [5.498, 10.153, 10.782], [7.601, 11.068, 2.615], [2.76, 6.024, 2.22], [3.65, 8.82, 1.459], [1.669, 1.485, 9.67], [1.112, 8.009, 1.81], [1.315, 9.668, 9.039], [2.152, 9.922, 3.12], [5.577, 0.96, 9.284], [2.581, 1.16, 2.337], [1.962, 3.02, 5.896], [3.588, 6.768, 6.518], [2.293, 9.101, 6.603], [6.753, 2.923, 10.695], [9.339, 5.375, 8.23], [0.483, 0.428, 4.096], [1.577, 10.363, 0.502], [9.065, 4.312, 1.012], [4.91, 4.697, 7.373], [9.126, 1.126, 0.269], [0.521, 5.457, 6.154], [4.049, 8.563, 4.648], [6.093, 7.115, 7.255], [5.604, 6.905, 2.934], [10.602, 0.598, 9.455], [6.03, 9.62, 8.186], [8.412, 8.792, 3.388], [0.399, 3.486, 10.713], [4.385, 3.078, 9.509], [9.107, 6.574, 2.198], [4.437, 1.692, 0.454], [5.19, 1.499, 2.931], [2.67, 4.787, 11.052], [0.462, 5.675, 0.897], [4.96, 5.631, 9.664], [6.972, 4.661, 3.014], [9.586, 6.834, 10.696], [7.745, 6.552, 4.519], [3.474, 3.483, 2.181], [8.044, 8.722, 6.6], [1.682, 7.418, 4.804], [5.816, 9.315, 2.196], [4.995, 5.146, 1.012]], "Si": [[8.752, 2.509, 5.32], [6.4, 5.861, 3.856], [0.448, 6.41, 4.891], [7.008, 8.348, 7.78], [11.004, 0.308, 5.602], [5.067, 6.088, 6.553], [9.428, 3.785, 8.078], [1.177, 6.42, 2.11], [3.464, 4.835, 1.345], [6.263, 10.654, 9.399], [2.043, 0.319, 3.604], [8.819, 5.897, 0.708], [4.174, 4.547, 8.774], [3.978, 1.944, 2.022], [2.943, 8.014, 5.67], [5.708, 6.051, 11.05], [7.534, 9.565, 2.25], [5.147, 9.017, 0.674], [1.052, 4.921, 10.723], [2.421, 1.498, 6.183], [2.012, 9.343, 1.618], [5.437, 2.129, 10.403], [8.861, 7.275, 3.65], [9.302, 0.016, 10.301]]}}, "run_times": ["melt and quench on the learned potential PET-MAD-S 1.6 (with VASP's single points, to correct its pressure), 5 runs (102 atoms): 2,657 to 6,260 s each on 4 vCPUs (AMD EPYC, Intel Xeon).", "r²SCAN+rVV10 relaxation in VASP, 6 runs (102 atoms): 228 to 1,161 s each on 16 vCPUs (AMD EPYC, Intel Xeon).", "r²SCAN response to a field in VASP, 4 runs (102 atoms): 692 to 1,538 s each on 16 vCPUs (AMD EPYC, Intel Xeon).", "r²SCAN+rVV10 force constants in VASP, 4 runs (102 atoms): 444 to 593 s each on 16 vCPUs (AMD EPYC, Intel Xeon).", "r²SCAN+rVV10 elastic constants in VASP, 6 runs (102 atoms): 639 to 1,081 s each on 16 vCPUs (AMD EPYC, Intel Xeon).", "HSE06 levels in VASP, 4 runs (102 atoms): 137 to 164 s each on 16 vCPUs (AMD EPYC).", "r²SCAN optical spectrum in VASP, 4 runs (102 atoms): 389 to 730 s each on 16 vCPUs (AMD EPYC).", "r²SCAN response to a field in VASP (again, by damped steps, as the Born charges had missed their sum rule), 2 runs (102 atoms): 1,189 to 1,974 s each on 16 vCPUs (AMD EPYC, Intel Xeon).", "melt and quench on the learned potential PET-MAD-S 1.6 (102 atoms): 4,333 s on 4 vCPUs (AMD EPYC)."]}